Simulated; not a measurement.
{"film": "amorphous Zn₂SiO₄", "guest": "Bi", "method": "Plane-wave PAW DFT in our DFT code, at Γ, in fixed periodic cells with one added atom of the guest. Many starts were proposed by a learned potential, and r²SCAN found every structure here, with a cutoff of 330 eV, coarse grids and a held total spin. Energies are single points at those structures, with a free spin and the program's search for lower electronic states, in r²SCAN, r²SCAN+rVV10 and PBEsol at 570 eV, and in HSE06 and DD-PBE0 at 510 eV. (The cutoffs are smooth, and the program's warnings quote their upper ends, 10% higher.) Another method may prefer another site, spin or path than r²SCAN's. DD-PBE0 is PBE0 with 1/ε∞ of exact exchange, here 0.32. A full shell with a wide gap was tested for a magnetic state only in r²SCAN. There is no spin–orbit coupling, and no thermal or zero-point term. A cell's highest filled and lowest empty Kohn–Sham levels are given where they lie at the guest, shifted for its images, which can put them outside the gap.", "cells": "The film is modelled by 5 periodic cells, with no surface, which were chosen from 8 for a low energy and a wide gap. They were quenched from the melt, with springs to keep hot anions from pairing: 5 by the learned potential NEP89, under 1 GPa, at a median of about 8 K/ps. The learned potential PET-MAD-S 1.6 then annealed each briefly and kept whichever of 320 or more local disturbances lowered it, and r²SCAN+rVV10 relaxed it to zero stress. This record uses 2 of them.", "check_against_measurements": "We found no measured energy of solution or charge level to check these against. Ten ions' bonds in silica, two silicate glasses and As₂Se₃ were a mean of 3.7% from those in X-ray absorption, and mostly too long, which missed our mark of 3%. The measured ions have compensating charges nearby, which these lack, and six are in a glass of another composition.", "known_errors": "Cells scatter by a median 0.14 eV, and in 10 trials another seed's first search moved the stablest energy by a mean of 0.15 eV (each about 6% of a typical one), and at worst by 0.65 eV. In cells four times as large, 9 energies at charge +1 moved by a mean of 0.02 eV (about 1%), 16 at +2 by 0.10 eV (2%), and 10 at higher charges by 0.25 eV (5%), and at worst by 0.53 eV. About a tenth of charged sites have a potential that is centred away from the guest, and can be further off. VASP's r²SCAN, at the same structures, differed from 21 energies of solution by a mean of 0.04 eV (1.5%). A search twice as hard found a site over 0.1 eV lower for 16 of 81 charges, and ended that much higher for 3. Real films have rarer and deeper sites, and other defects, than a few small cells do, and their density may differ.", "film_alone": {"atoms_in_a_cell": {"O": 64, "Si": 16, "Zn": 32}, "density_g_per_cm3": 4.56, "r²SCAN_permittivity_at_Γ_as_a_median_of_three_cells": {"static": 9.92, "optical": 3.15}, "gap_at_Γ_eV": {"r²SCAN": 2.85, "r²SCAN+rVV10": 2.79, "PBEsol": 2.27, "HSE06": 4.15, "DD-PBE0": 5.62}}, "definitions": "An energy of solution is that of moving one atom from its own crystal (rhombohedral Bi, relaxed in each semilocal method on a dense mesh), or from the vacuum, to the lowest site found in a cell. Any electrons go to or from the middle of that method's gap. A real contact sets another Fermi level, and each eV higher adds the charge × 1 eV, so a negative energy needn't mean that the metal dissolves. A charge is the whole cell's, and needn't be the guest's oxidation state. Its images are corrected by Kumagai and Oba's scheme. Charges from −1 to +4 were tried. A learned potential relaxed over 100 starts in a cell, in its voids and its bonds, and at each charge r²SCAN relaxed the lowest few and some others. In cell 1 r²SCAN also started from low sites found there for Ni, Rh and Sn. In cell 2 r²SCAN also started from low sites found there for Pt, Ir and Au. The guest replaces no atom, so a slow reaction with the film could end lower. A charge has values only if r²SCAN leaves no loose electron, hole or spin in the film in at least half of the cells, though the film's own bonds may take up or give a pair of electrons. A level under 0 or over the gap lies in a band. Two of the film's atoms count as bonded up to 0.33 Å over their covalent radii's sum, unless both are Si, Ge, B or P and they share two or more N, O or C neighbours. A bond is listed as broken or made only if their distance also changes by over 0.5 Å, and a metal's contacts with metals, Si or Ge aren't listed.", "references'_moments_μB": {"the_free_atom": 3.0}, "methods_agree_on": {"the_sign_from_its_crystal": true, "the_sign_from_the_free_atom": true}, "doubts": ["Some of these results are doubtful; see the notes after them."], "notes_on_the_results": {"doubts": ["At charge 0 in cell 2, in r²SCAN, r²SCAN+rVV10, PBEsol, HSE06 and DD-PBE0, an electron lies in the film, away from the guest.", "At charge 0 in cell 2, the program questions the state or energy in HSE06 and DD-PBE0 (gap_may_close).", "At charge 0, the cells' sites rank quite differently in HSE06 and DD-PBE0 than in r²SCAN, so the mean there is probably too high, and its levels unsure.", "At charge +1 in cell 2, in r²SCAN, r²SCAN+rVV10, PBEsol, HSE06 and DD-PBE0, an electron lies in the film, away from the guest.", "At charge +1 in cell 2, the program questions the state or energy in HSE06 and DD-PBE0 (gap_may_close).", "At charge +1, the cells' sites rank quite differently in HSE06 and DD-PBE0 than in r²SCAN, so the mean there is probably too high, and its levels unsure."]}, "run_times": ["the guest's starting places, by geometry alone, 2 runs: 6 to 7 s each on 4 vCPUs (AMD EPYC 9755).", "relaxations with a learned potential, and not DFT, 24 runs (113 atoms): 5 to 20 s each on one shared H100.", "relaxations at each charge, in r²SCAN at the searches' cutoff, in our DFT code, 2 runs (113 atoms): 131 to 157 s each on one H100.", "relaxations at each charge, in r²SCAN at the searches' cutoff, in our DFT code, 12 runs (113 atoms): 184 to 951 s each on 4 vCPUs (AMD EPYC 9755).", "relaxations of the film with the guest taken out, in r²SCAN at the searches' cutoff, in our DFT code, 4 runs (112 atoms): 284 to 1,263 s each on 4 vCPUs (AMD EPYC 9755).", "single points in r²SCAN, with the search for lower states, in our DFT code, 4 runs (112 atoms): 117 to 228 s each on 8 vCPUs (AMD EPYC 9755).", "single points in r²SCAN, then r²SCAN+rVV10, then PBEsol, with the search for lower states, in our DFT code, 12 runs (112 to 113 atoms): 65 to 297 s each on 8 vCPUs (AMD EPYC, AMD EPYC 9755).", "single points in HSE06, then DD-PBE0, with the search for lower states, in our DFT code, 2 runs (112 atoms): 13 to 15 s each on one H200.", "single points in HSE06, then DD-PBE0, with the search for lower states, in our DFT code, 10 runs (113 atoms): 19 to 50 s each on one H100.", "the free atom in r²SCAN, in our DFT code (1 atoms): 50 s on 8 vCPUs (AMD EPYC).", "the free atom in r²SCAN+rVV10, in our DFT code (1 atoms): 84 s on 8 vCPUs (AMD EPYC).", "the free atom in PBEsol, in our DFT code (1 atoms): 26 s on 8 vCPUs (AMD EPYC).", "the free atom in HSE06, in our DFT code (1 atoms): 40 s on 8 vCPUs (AMD EPYC).", "the free atom in DD-PBE0, in our DFT code (1 atoms): 37 s on 8 vCPUs (AMD EPYC 9755).", "the guest's own crystal, relaxed in r²SCAN, in our DFT code (2 atoms): 26 s on 8 vCPUs (AMD EPYC).", "the guest's own crystal, relaxed in r²SCAN+rVV10, in our DFT code (2 atoms): 35 s on 8 vCPUs (AMD EPYC).", "the guest's own crystal, relaxed in PBEsol, in our DFT code (2 atoms): 16 s on 8 vCPUs (AMD EPYC)."]}